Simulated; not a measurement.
{"formula": "CaCoP2O7", "space_group": "P-1", "property": "relaxed structure and formation energy", "method": {"name": "r²SCAN+U (U = 2.3 eV on Co)", "program": "dft", "known_error": "On oxides and halides with a U in our tests, it missed measured formation enthalpies by 0.03 eV per atom and volumes by 1% on average. Its competing phases and elements may have used any of our builds. Put on one zero, their energies agreed within 0.13 meV per atom in nine of ten, but about one magnetic run in fifty ended in another state."}, "notes": ["The hull is built from a list of measured and predicted phases of these elements, in the same method. Most of those were relaxed by a learned potential and then loosely by DFT, which in a few left the potential's cell as it was.", "The energies of the metals with a U, and of O₂, F₂ and Cl₂, each have a shift that is fitted to measured formation enthalpies.", "A label such as P1 counts that element's sites, in the structure's order.", "A crystal with this formula and space group has been made, but this one began from another, predicted structure, and needn't have the same arrangement of atoms.", "The formation energy is relative to fcc Ca, Co's fitted energy, black P (measured enthalpies usually start from red P or else from white P, which lies higher) and O₂'s fitted energy.", "Its gap is called direct or indirect in the zone of the magnetic cell, which is twice as large as the crystal's primitive cell and folds its bands.", "In our tests on oxides, the gap in r²SCAN with a U missed measured ones by 0.5 eV on average, and was about as often too wide as too narrow.", "r²SCAN+U can choose the wrong magnetic order, or give one to a crystal that really has none."], "caution": "Some of these results are doubtful; see the notes after them.", "values": {"formation_energy_eV_per_atom": -2.619, "energy_above_hull_meV_per_atom": 5, "band_gap_eV": 3.79, "gap_is_direct": true, "least_direct_gap_eV": 3.79, "density_g_per_cm3": 3.6, "volume_Å3_per_atom": 11.44, "magnetic_order": "antiferromagnetic", "kind_of_order_is_decided_in_this_method": true, "net_moment_μB_per_formula_unit": 0.0, "dimensions_of_bonding": 3, "is_polar": false, "nearest_neighbours_Å": {"P–O": 1.5, "Co–O": 2.09, "Ca–O": 2.3}, "neighbours": {"Ca": "8 O (7 at 2.30 to 2.69 and 1 at 3.14 Å) [2 more O at 3.45 to 3.55 Å]", "Co": "6 O at 2.09 to 2.20 Å [CoO₆ octahedron, angles 77 to 100°]", "P1 and P2": "4 O at 1.50 to 1.62 Å", "O1": "1 P at 1.54 Å, 2 Co at 2.15 and 2.20 Å and 1 Ca at 2.69 Å", "O2": "1 P at 1.50 Å and 2 Ca at 2.30 and 2.34 Å", "O3, O4 and O6": "1 P at 1.51 to 1.53 Å, 1 Co at 2.09 to 2.19 Å (P–O–Co 124 to 136°) and 1 Ca at 2.36 to 2.60 Å", "O5": "1 P at 1.53 Å, 1 Co at 2.14 Å and 2 Ca at 2.37 and 3.14 Å", "O7": "2 P at 1.58 and 1.62 Å (134° apart)"}, "shortest_distances_of_other_pairs_Å": {"Ca–P": 3.11, "Co–Co": 3.34, "Ca–Co": 3.64, "Ca–Ca": 3.65}, "lowest_mixture_of_other_formulas": [{"formula": "CaCo3(P2O7)2", "space_group": "P2_1/c", "share_of_atoms": 0.667, "formation_energy_eV_per_atom": -2.379, "structure_is_from": "the Materials Project"}, {"formula": "Ca2P2O7", "space_group": "P4_1", "share_of_atoms": 0.333, "formation_energy_eV_per_atom": -3.098}], "energy_above_that_mixture_meV_per_atom": 0}, "measured": ["Measured: volume 11.65 Å³/atom (diffraction)."], "structure": {"cell": {"a": 6.565, "b": 6.462, "c": 6.544, "alpha": 83.16, "beta": 65.98, "gamma": 87.56}, "sites": [["Ca", "2i", 0.1914, 0.3694, 0.2634], ["Co", "2i", 0.225, 0.8505, 0.9001], ["P", "2i", 0.2544, 0.3585, 0.7666], ["P", "2i", 0.3252, 0.8729, 0.3617], ["O", "2i", 0.1326, 0.1777, 0.9474], ["O", "2i", 0.1383, 0.4383, 0.6179], ["O", "2i", 0.1509, 0.8786, 0.6008], ["O", "2i", 0.2565, 0.7643, 0.2071], ["O", "2i", 0.3025, 0.5268, 0.8869], ["O", "2i", 0.4328, 0.0857, 0.2514], ["O", "2i", 0.482, 0.27, 0.6009]], "relaxed_in": "r²SCAN+U (U = 2.3 eV on Co)", "before_relaxation": {"source": "a calculated one from the Open Quantum Materials Database", "space_group": "P-1", "cell": {"a": 6.454, "b": 6.476, "c": 6.519, "alpha": 83.18, "beta": 66.41, "gamma": 87.83}, "sites": [["Ca", "2i", 0.2027, 0.3749, 0.2611], ["Co", "2i", 0.2239, 0.8503, 0.9004], ["P", "2i", 0.2574, 0.3604, 0.7666], ["P", "2i", 0.3214, 0.8753, 0.3635], ["O", "2i", 0.1322, 0.181, 0.9514], ["O", "2i", 0.1361, 0.4449, 0.6202], ["O", "2i", 0.1444, 0.8814, 0.603], ["O", "2i", 0.2536, 0.7643, 0.2064], ["O", "2i", 0.3203, 0.5274, 0.8817], ["O", "2i", 0.4324, 0.0879, 0.2497], ["O", "2i", 0.4818, 0.2658, 0.5958]]}}, "notes_on_the_results": {"notes": ["DFT reaches this structure both by itself and after a learned potential has taken the relaxation's first steps. No distortion of lower symmetry was looked for, except any that an order of spins or orbitals brings, so the crystal may be unstable against one.", "Through its 8 O, Ca shares edges with 2 Ca, 3 Co and 1 P, and corners with 1 Co and 6 P. Through its 6 O, Co shares edges with 3 Ca and 1 Co, and corners with 1 Ca and 6 P. Through its 4 O, P1 shares an edge with 1 Ca, and corners with 3 Ca, 3 Co and 1 P (P–O–P 134°). Through its 4 O, P2 shares corners with 3 Ca, 3 Co and 1 P (P–O–P 134°).", "The crystal lies 5 meV per atom above another structure of this formula, one built by analogy with a form of CaCuP₂O₇, in space group P2_1/c. That structure has a formation energy of −2.624 eV per atom and 12.0 Å³ per atom, and is listed with 44 atoms in its primitive cell. On its own mesh of k-points, that structure's gap is 3.9 eV in r²SCAN+U (a full calculation may find another magnetic order, and a gap that differs by about 1 eV).", "Occupations of the d shells' natural orbitals, out of 1 for each spin, with U = 2.3 eV on Co: Co, majority 1.00 × 4, 0.99 and minority 1.00 × 2, 0.10, 0.09, 0.03.", "The electrons with a U may settle in several states, and this is the lowest that a search found in this cell."]}, "run_times": {"relaxation_and_ground_state": ["The learned potential PET-OMat, first guess at the structure, which DFT may not use (22 atoms): 17 s on 4 vCPUs (AMD EPYC).", "r²SCAN+U single point, 33 runs (spin-polarised): from 8 s (22 atoms, 3×3×3 k-mesh, light settings) to 58 s (44 atoms, 90 k-points) on 16 vCPUs (AMD EPYC), summing to 9.0 min.", "r²SCAN+U single point (22 atoms, 3×3×3 k-mesh, light settings): 14 s on 4 vCPUs (AMD EPYC).", "r²SCAN+U search for the lowest filling of the orbitals, 2 runs (22 atoms, 12 k-points, spin-polarised, light settings): 3.2 to 3.7 min each on 4 vCPUs (AMD EPYC).", "r²SCAN+U search for the lowest filling of the orbitals (44 atoms, 8 k-points, spin-polarised, light settings): 28 s on 16 vCPUs (AMD EPYC).", "r²SCAN+U relaxation, 2 runs (22 atoms, spin-polarised): 14 s (3×3×3 k-mesh, 6 steps) and 33 s (48 k-points, 8 steps) on 16 vCPUs (AMD EPYC).", "r²SCAN+U single point with band energies, 2 runs (44 atoms, 90 k-points, spin-polarised): 86 s (bands at 45 k-points) and 2.0 min (bands at 90 k-points) on 16 vCPUs (AMD EPYC).", "Together these used 4.2 vCPU-hours."]}}